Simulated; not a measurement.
{"formula": "WO2", "space_group": "P2_1/c", "property": "relaxed structure and ground state", "method": {"name": "optB86b-vdW", "program": "VASP 6.6.1", "in_general": "The crystal is relaxed with density functional theory in VASP, a plane-wave PAW code, using optB86b-vdW, a nonlocal van der Waals functional, with spin. DFT starts from a learned potential's guess (PET-MAD or PET-OMat) where that lies near the starting structure, and from the starting structure too where the guess goes far. A few collinear magnetic orders are tried wherever a moment survives, and the relaxation keeps the starting symmetry unless such an order lowers it. All this is at 0 K, for perfectly ordered crystals, without zero-point energy, spin–orbit coupling or a Hubbard U. VASP gives the energies, forces and stresses, and our own optimiser moves the atoms and the cell, with the stress corrected for the finite cutoff."}, "structure": {"cell": {"a": 5.582, "b": 4.925, "c": 5.679, "beta": 120.65}, "sites": [["W", "4e", 0.2304, 0.0065, 0.2164], ["O", "4e", 0.1136, 0.7198, 0.3783], ["O", "4e", 0.3903, 0.1982, 0.5937]], "relaxed_in": "optB86b-vdW", "starting_structure": "a guess that was made from an entry of the Crystallography Open Database, and that a learned potential may have relaxed", "before_relaxation": {"space_group": "P2_1/c", "cell": {"a": 5.564, "b": 4.899, "c": 5.664, "beta": 120.44}, "sites": [["W", "4e", 0.2309, 0.0088, 0.2162], ["O", "4e", 0.1138, 0.7212, 0.3793], ["O", "4e", 0.3901, 0.1981, 0.5916]]}}, "values": {"volume_Å3_per_atom": 11.19, "density_g_per_cm3": 10.67, "formation_energy_eV_per_atom": -2.088, "band_gap_eV": 0.0, "magnetic_order": "none"}, "notes_on_the_results": {"notes": ["Relaxed WO₂: space group P2_1/c, 12 atoms in the primitive cell, 11.19 Å³ per atom, 10.67 g/cm³", "Neighbours: W has 6 O at 1.97 to 2.08 Å and 1 W at 2.49 Å [WO₆ octahedron, angles 84 to 103°]. O1 has 3 W (1 at 1.97, 1 at 2.01 and 1 at 2.02 Å). O2 has 3 W (1 at 2.01 and 2 at 2.08 Å).", "Formation energy: −2.088 eV per atom, from bcc W (space group Im-3m) and O₂ molecules.", "Magnetism: no moments. No lower state came from starting with parallel or opposed spins.", "Band gap (optB86b-vdW): none, so it is a metal. Its electrons could fill whole bands, but these overlap the next by at least 0.90 eV. The density of states at the Fermi level, averaged over about 0.1 eV, is 0.15 per eV per atom."]}, "run_times": {"this_calculation": ["The learned potential PET-MAD, first guess at the structure, which DFT may not use (12 atoms): 10 s on 4 vCPUs (Intel Xeon).", "VASP, optB86b-vdW single point, 7 runs (12 atoms): from 60 s (32 k-points, spin-polarised, light settings) to 2.4 min (320 k-points) on 16 vCPUs, summing to 11 min.", "VASP, optB86b-vdW single point, 2 runs (24 atoms, 48 k-points, spin-polarised, light settings): 1.7 to 5.0 min each on 32 vCPUs.", "The learned potential PET-OMat, finite-difference Hessian to precondition DFT's relaxation, 2 runs (12 atoms): 7 to 8 s each on 4 vCPUs (Intel Xeon).", "VASP, optB86b-vdW relaxation, 2 runs (12 atoms): 6.7 min (150 k-points, 6 steps) and 7.4 min (320 k-points, 3 steps) on 16 vCPUs (AMD EPYC).", "VASP, optB86b-vdW single point with band energies (12 atoms, 320 k-points, bands at 226 k-points): 10 min on 16 vCPUs (Intel Xeon).", "Together these used 13 vCPU-hours."]}}